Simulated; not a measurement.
{"formula": "La4CoRu", "space_group": "P2_1/c", "property": "relaxed structure and formation energy", "method": {"name": "r²SCAN", "program": "dft", "known_error": "On alloys and other crystals with few anions or none in our tests, it missed measured formation enthalpies by 0.05 eV per atom and volumes by 1.5% on average. Its competing phases and elements may have used any of our builds. Put on one zero, their energies agreed within 0.13 meV per atom in nine of ten, but about one magnetic run in fifty ended in another state."}, "notes": ["A learned potential took the relaxation's first steps, and DFT finished it. No distortion of lower symmetry was looked for, except any that an order of spins or orbitals brings, so the crystal may be unstable against one.", "The hull is built from a list of measured and predicted phases of these elements, in the same method. Most of those were relaxed by a learned potential and then loosely by DFT, which in a few left the potential's cell as it was.", "In our tests the cohesive energies of 22 transition metals missed by 0.4 eV per atom on average, and a compound carries its elements' errors in proportion.", "The states at the Fermi level are averaged over about 0.1 eV.", "A label such as La1 counts that element's sites, in the structure's order.", "The formation energy is relative to double hcp La, ferromagnetic fcc Co (lower in r²SCAN than its usual form) and hcp Ru.", "Our list of phases has no other structure of this formula, so none was compared.", "r²SCAN puts the magnetic metals Cr, Fe and Co too low in energy beside many of their compounds, so one that has been made can seem unstable, most of all where that element is among its competing phases. In our tests, the formation energies of CoSb, Co₂P, Zr₂Co, HfCo₂, FeGe, FeSi and Cr₃Si lay about 0.1 to 0.2 eV per atom above measured ones, but those of Pt's alloys with Cr or Fe (CrPt₃, FePt, FePt₃ and Fe₃Pt) lay about as far below."], "structure": {"cell": {"a": 7.911, "b": 6.633, "c": 7.892, "beta": 115.65}, "sites": [["La", "4e", 0.1588, 0.2141, 0.3206], ["La", "4e", 0.3336, 0.7107, 0.6513], ["Co", "2a", 0, 0, 0], ["Ru", "2d", 0.5, 0, 0.5]], "relaxed_in": "r²SCAN", "before_relaxation": {"source": "a calculated one from the Alexandria database", "space_group": "P2_1/c", "cell": {"a": 7.929, "b": 6.624, "c": 7.934, "beta": 115.75}, "sites": [["La", "4e", 0.1577, 0.218, 0.3313], ["La", "4e", 0.3347, 0.7147, 0.6547], ["Co", "2a", 0, 0, 0], ["Ru", "2d", 0.5, 0, 0.5]]}}, "values": {"formation_energy_eV_per_atom": -0.13, "energy_above_hull_meV_per_atom": 74, "cohesive_energy_eV_per_atom": 4.59, "band_gap_eV": 0.0, "states_at_fermi_level_per_eV_per_atom": 0.65, "unenhanced_sommerfeld_coefficient_mJ_per_K2_per_mol_of_atoms": 1.52, "density_g_per_cm3": 6.37, "volume_Å3_per_atom": 31.11, "magnetic_order": "none", "dimensions_of_bonding": 3, "is_polar": false, "nearest_neighbours_Å": {"La–Co": 2.69, "La–Ru": 2.83}, "neighbours": {"La1": "2 Co at 2.69 and 2.95 Å, 1 Ru at 2.83 Å and 10 La at 3.64 to 4.09 Å", "La2": "1 Co at 2.76 Å, 2 Ru at 2.85 and 2.86 Å and 10 La at 3.64 to 4.10 Å", "Co": "6 La (2 at 2.69, 2 at 2.76 and 2 at 2.95 Å) [octahedron, angles 84 to 96°]", "Ru": "6 La (2 at 2.83, 2 at 2.85 and 2 at 2.86 Å) [octahedron, angles 80 to 100°]"}, "lowest_mixture_of_other_formulas": [{"formula": "La4Ru", "space_group": "I4_1/amd", "share_of_atoms": 0.417, "formation_energy_eV_per_atom": -0.244, "structure_is_from": "Alexandria"}, {"formula": "LaCo", "space_group": "P6_3/mmc", "share_of_atoms": 0.333, "formation_energy_eV_per_atom": -0.07, "structure_is_from": "our own calculations"}, {"formula": "La2Ru", "space_group": "Pnma", "share_of_atoms": 0.25, "formation_energy_eV_per_atom": -0.319, "structure_is_from": "OQMD"}], "energy_above_that_mixture_meV_per_atom": 74}, "notes_on_the_results": {"notes": ["The relaxed crystal is itself among the listed phases, one from Alexandria.", "No lower state came from starting with parallel spins."]}, "run_times": {"relaxation_and_ground_state": ["The learned potential PET-OMat, first guess at the structure, which DFT may not use (12 atoms): 12 s on 4 vCPUs (AMD EPYC).", "r²SCAN single point, 2 runs (12 atoms): 25 s (120 k-points, light settings) and 44 s (30 k-points, spin-polarised) on 4 vCPUs (AMD EPYC).", "r²SCAN single point, 3 runs (12 atoms): from 21 s to 32 s (both of those: 120 k-points, spin-polarised, light settings) on 16 vCPUs (AMD EPYC), summing to 80 s.", "r²SCAN relaxation (12 atoms, 96 k-points, 6 steps): 26 s on 16 vCPUs (AMD EPYC).", "r²SCAN single point with band energies (12 atoms, 120 k-points, bands at 191 k-points): 43 s on 16 vCPUs (AMD EPYC).", "Together these used 45 vCPU-minutes."]}}